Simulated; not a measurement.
{"formula": "MgCN2", "space_group": "I-42d", "property": "relaxed structure and formation energy", "method": {"name": "r²SCAN", "program": "dft", "known_error": "On compounds other than oxides and halides in our tests, it missed measured formation enthalpies by 0.06 eV per atom and volumes by 1.6% on average. Its competing phases and elements may have used any of our builds. Put on one zero, their energies agreed within 0.13 meV per atom in nine of ten, but about one magnetic run in fifty ended in another state."}, "notes": ["A learned potential took the relaxation's first steps, and DFT finished it. No distortion of lower symmetry was looked for, except any that an order of spins or orbitals brings, so the crystal may be unstable against one.", "The hull is built from a list of measured and predicted phases of these elements, in the same method. Most of those were relaxed by a learned potential and then loosely by DFT, which in a few left the potential's cell as it was.", "The formation energy is relative to hcp Mg, graphite and N₂ molecules.", "The gap in r²SCAN is typically 20 to 30% too narrow, by our tests."], "structure": {"cell": {"a": 8.897, "c": 5.576}, "sites": [["Mg", "8d", 0.0502, 0.25, 0.125], ["C", "8d", 0.5662, 0.25, 0.125], ["N", "16e", 0.0687, 0.6939, 0.4248]], "relaxed_in": "r²SCAN", "before_relaxation": {"source": "a guess, made by putting other elements into another crystal's structure, and relaxing or resizing it with learned potentials", "space_group": "I-42d", "cell": {"a": 8.939, "c": 5.595}, "sites": [["Mg", "8d", 0.0565, 0.25, 0.125], ["C", "8d", 0.5643, 0.25, 0.125], ["N", "16e", 0.0672, 0.6982, 0.4229]]}}, "values": {"formation_energy_eV_per_atom": -0.66, "energy_above_hull_meV_per_atom": 94, "cohesive_energy_eV_per_atom": 5.39, "band_gap_eV": 4.61, "gap_is_direct": false, "least_direct_gap_eV": 4.87, "density_g_per_cm3": 1.94, "volume_Å3_per_atom": 13.79, "magnetic_order": "none", "dimensions_of_bonding": 3, "is_polar": false, "nearest_neighbours_Å": {"C–N": 1.22, "Mg–N": 2.04}, "neighbours": {"Mg": "4 N (2 at 2.04 and 2 at 2.08 Å) [MgN₄ tetrahedron, angles 104 to 118°]", "C": "2 N at 1.22 Å (178° apart)", "N": "1 C at 1.22 Å and 2 Mg at 2.04 and 2.08 Å"}, "shortest_distances_of_other_pairs_Å": {"Mg–Mg": 3.5}, "lowest_mixture_of_other_formulas": [{"formula": "Mg4(CN2)N2", "space_group": "Pnma", "share_of_atoms": 0.562, "formation_energy_eV_per_atom": -0.77, "structure_is_from": "the Materials Project"}, {"formula": "N2", "space_group": "Pa-3", "share_of_atoms": 0.25, "formation_energy_eV_per_atom": -0.016, "structure_is_from": "the Materials Project"}, {"formula": "C", "share_of_atoms": 0.188}], "energy_above_that_mixture_meV_per_atom": -223}, "measured": ["Measured on MgCN2 (R-3m): formation enthalpy -60.3 kcal/mol (298 K).", "Measured on MgCN2 (R-3m): formation enthalpy -252.3 kJ/mol.", "Measured on MgCN2 (R-3m): formation enthalpy -61 kcal/mol (298 K)."], "notes_on_the_results": {"notes": ["Through its 4 N, Mg shares corners with 4 Mg (Mg–N–Mg 116°). That count leaves out C.", "The crystal lies 94 meV per atom above another structure of this formula, one from the Materials Project in space group R-3m. That structure has a formation energy of −0.754 eV per atom and 10.9 Å³ per atom, and is listed with 4 atoms in its primitive cell. On its own mesh of k-points, that structure's gap is 4.3 eV in r²SCAN. The Materials Project or the COD lists a sample in that space group.", "The relaxed crystal is itself among the listed phases, one built by analogy with a form of ZnCN₂.", "No moments survive from a start with parallel spins.", "The band gap is indirect, from a point near k = (0.14, 0.02, 0.4) to Γ. The least direct gap lies at a point near k = (0.08, 0, 0). Here k is in the reciprocal axes of the conventional cell."]}, "run_times": {"relaxation_and_ground_state": ["The learned potential PET-MAD, first guess at the structure, which DFT may not use (16 atoms): 16 s on 4 vCPUs (AMD EPYC).", "r²SCAN single point, 2 runs (16 atoms): 12 s (45 k-points, spin-polarised) and 16 s (180 k-points) on 4 vCPUs (AMD EPYC).", "r²SCAN relaxation (16 atoms, 45 k-points, 6 steps): 13 s on 4 vCPUs (AMD EPYC).", "r²SCAN single point with band energies, 5 runs (16 atoms, 45 k-points): from 9 s (bands at 21 k-points) to 15 s (bands at 37 k-points) on 4 vCPUs (AMD EPYC), summing to 57 s.", "Together these used 7.6 vCPU-minutes."]}}